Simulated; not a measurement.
{"material": "amorphous Si₅₃Zr₂₁La₁₄P₁₂ oxide", "nominal_atomic_percent": {"La": 4.68, "O": 66.56, "P": 4.01, "Si": 17.73, "Zr": 7.02}, "how_its_cells_were_made": "The learned potential PET-MAD-S 1.6 cooled 6 melts of about 100 atoms (starting temperature 3800 to 4200 K) at 84 to 92 K/ps, with its pressure corrected to DFT's, to 45% of their starting temperature, and then to 300 K in a few ps. VASP, in r²SCAN+rVV10 without spin, then relaxed each glass's atoms and volume at 0 K. Springs kept the hot anions from pairing. So fast a quench leaves more disorder than a real glass has, and the composition may really crystallise or unmix.", "cell": "Number 1 of 6. One cell's values scatter about the glass's.", "atoms_in_the_cell": {"La": 4, "O": 66, "P": 4, "Si": 18, "Zr": 7}, "structure": {"method": "A learned potential's quench, last relaxed in r²SCAN+rVV10 by our DFT code.", "cubic_cell_side_angstrom": 11.146, "positions_angstrom": {"La": [[9.78, 10.19, 2.65], [6.59, 5.82, 8.29], [2.81, 5.15, 8.97], [0.63, 6.74, 4.03]], "O": [[0.91, 9.02, 3.48], [10.52, 8.91, 8.74], [3.08, 6.07, 2.46], [6.9, 1.8, 5.23], [5.56, 7.92, 7.02], [6.34, 8.84, 0.24], [4.48, 9.53, 8.68], [4.17, 1.74, 5.01], [6.39, 0.09, 10.33], [1.81, 1.34, 1.36], [3.2, 6.68, 5.02], [7.11, 6.54, 10.64], [3.49, 0.8, 8.62], [3.53, 10.61, 6.18], [1.16, 1.04, 7.8], [9.94, 5.42, 5.47], [9.28, 5.77, 8.14], [0.0, 6.57, 1.92], [3.93, 2.41, 10.9], [8.88, 3.35, 4.32], [7.93, 10.53, 4.41], [6.26, 2.99, 0.67], [9.18, 9.59, 6.58], [2.74, 3.5, 1.96], [5.82, 3.54, 3.14], [0.76, 9.77, 6.67], [0.2, 4.08, 3.81], [10.71, 3.04, 6.31], [7.99, 7.07, 6.41], [7.04, 3.97, 6.52], [5.47, 4.11, 9.4], [3.58, 8.72, 3.13], [2.77, 11.02, 3.63], [1.7, 5.28, 0.31], [9.18, 7.93, 3.8], [7.95, 7.58, 1.68], [5.36, 5.64, 4.75], [10.07, 0.37, 9.28], [5.43, 10.81, 4.34], [2.05, 9.78, 1.28], [8.12, 10.54, 1.22], [10.8, 9.8, 0.08], [10.68, 7.5, 6.5], [7.83, 5.8, 3.43], [10.61, 1.06, 3.09], [2.97, 8.08, 7.52], [5.86, 1.94, 7.7], [8.4, 9.55, 9.99], [8.49, 1.83, 7.4], [1.94, 3.05, 9.4], [10.16, 3.57, 9.21], [6.6, 10.44, 7.15], [1.69, 2.1, 4.8], [0.73, 5.52, 8.36], [1.23, 7.71, 10.98], [2.92, 2.92, 7.09], [4.47, 1.52, 2.04], [10.45, 5.86, 10.56], [6.94, 1.24, 2.74], [5.59, 6.88, 1.53], [1.86, 9.94, 9.75], [4.62, 7.02, 9.11], [6.65, 7.97, 3.87], [3.27, 4.23, 4.95], [4.27, 5.35, 6.98], [4.24, 4.87, 0.32]], "P": [[4.41, 8.12, 8.04], [6.71, 7.4, 0.64], [7.92, 7.3, 3.26], [4.01, 5.48, 5.52]], "Si": [[10.25, 3.84, 5.02], [3.92, 0.13, 4.79], [2.95, 4.98, 1.31], [10.58, 9.03, 7.12], [5.09, 3.58, 10.84], [9.46, 6.44, 6.65], [7.11, 2.33, 6.8], [2.98, 2.7, 5.5], [7.34, 10.16, 11.06], [9.95, 10.02, 9.79], [3.21, 2.06, 1.17], [0.46, 6.4, 0.41], [2.38, 1.97, 8.34], [10.51, 5.14, 9.1], [1.25, 9.33, 11.08], [2.27, 9.66, 2.88], [5.9, 2.3, 2.11], [6.82, 0.52, 4.19]], "Zr": [[4.61, 7.15, 3.3], [10.36, 1.98, 8.06], [0.9, 2.24, 3.01], [5.51, 0.2, 8.55], [7.11, 4.16, 4.46], [7.37, 9.14, 5.97], [2.34, 10.21, 7.81]]}}, "density": {"method": "The volume that VASP's r²SCAN+rVV10 gave after the learned potential's quench.", "known_error": "It was 4% from the measured density (root mean square) in 45 oxide glasses and dense films.", "g_per_cm3": 3.45}, "thermal_conductivity": {"method": "Calculated by the harmonic theory of Allen and Feldman, in r²SCAN+rVV10 without spin, by our plane-wave PAW DFT code. That relaxed the cell's atoms again at its volume, to 0.003 eV/Å, and found its force constants by perturbation theory, at 500 eV and Γ. They were interpolated to 4×4×4 wavevectors, with the long-ranged forces of the Born charges. A mode's diffusivity sums its couplings to the others by the heat flux, and we gave that sum's delta function a Gaussian's standard deviation of 1.4 meV, which is four spacings of the lower half of the modes. The modes have Bose–Einstein statistics, and the structure is frozen at every temperature. Anharmonicity, the long free paths of sound waves, any electrons' heat and a film's interfaces are left out.", "known_error": "It usually reads low, and it failed its check on films. For about 55 bulk oxide glasses at room temperature, it gave a median 0.8 of the measured value, and 0.65 to 1.1 for eight in ten. About a quarter of those were measured as diffusivities, which we multiplied by our own heat capacities. For 19 oxide and nitride films the median was 0.8 too, but that range was 0.5 to 1.6, and it predicted the changes between one laboratory's films no better than assuming none. In–Zn and In–Ga–Zn oxides read 0.45 to 0.75, and no oxide of Hf or Zr could be checked. Other temperatures are nearly unchecked, and the cold values can be much lower still, as Si₃N₄'s was at 100 K.", "cautions": ["Some of these results are doubtful; see the notes after them."], "at_300_k_w_per_m_k": 0.637, "along_x_y_and_z_at_300_k_w_per_m_k": [0.595, 0.696, 0.62], "by_temperature_w_per_m_k": {"100 K": 0.354, "150 K": 0.466, "200 K": 0.541, "250 K": 0.596, "300 K": 0.637, "400 K": 0.696, "500 K": 0.735, "600 K": 0.76}, "notes_on_the_results": {"cautions": ["In this cell, some interpolated modes away from Γ are imaginary, and are left out."]}}, "dielectric_response": {"method": "Perturbation theory in r²SCAN+rVV10 by our DFT code, on a shifted 2×2×2 mesh, with the ions' part from the harmonic modes at Γ. One soft mode can dominate that part in a cell.", "known_error": "These weren't themselves checked against measurements. In 356 oxide cells both constants were a median 2% above those of a method in VASP, whose static constant erred by about 25% against measured oxides. That one was 1.6 to 1.8 times too high for five of nine films with much La or Zr, and only 0.4 to 0.6 of the four highest measured constants, those of Nb₂O₅, SrTa₂O₆, LaLuO₃ and a bismuth borate.", "electronic_dielectric_constant": 2.84, "static_dielectric_constant": 8.42, "mean_born_charges_e": {"La": 4.07, "O": -1.87, "P": 3.58, "Si": 3.35, "Zr": 4.64}}, "run_times": ["r²SCAN+rVV10 relaxation, perturbation theory with a field and Allen–Feldman sums in our DFT code (99 atoms): 538 s on 16 vCPUs (AMD EPYC)."]}